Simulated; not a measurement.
{"formula": "Fr3ThF7", "space_group": "Cm", "property": "spin–orbit splittings at the band edges", "method": {"name": "r²SCAN with spin–orbit coupling", "program": "dft", "known_error": "In our tests on 11 semiconductors with no atom heavier than tellurium, r²SCAN's split-off energies were typically 5% under the measured ones (in Carrier and Wei, arXiv:cond-mat/0403409), while its gaps are usually too narrow, and its spin splittings have had only one test against measurement (Sakano et al., arXiv:1205.3005)."}, "notes": ["The bands, and so the gap, were made self-consistent with spin–orbit coupling, with no atom moved.", "Coordinates of k are in the reciprocal axes of the conventional cell.", "The remaining notes are on the crystal's structure and ground state.", "Nearly all the compounds of Fr from which the hull is built are copies of like elements' compounds, so a missing competing phase is likelier than usual.", "The gap of a halide in r²SCAN is typically 25 to 35% too narrow, by our tests.", "With spin–orbit coupling a gap in r²SCAN is usually too narrow, so it needn't be nearer the real one than the gap without."], "values": {"r²SCAN_gap_without_the_coupling_eV": 6.14, "r²SCAN_gap_with_the_coupling_eV": 5.86, "valence_top_at": "near k = (0.12, 0, 0.27)", "conduction_bottom_at": "Γ", "valence_spin_splitting_meV": 160, "valence_spin_splitting_coefficient_α_eV_Å": 0.33, "conduction_spin_splitting_meV": 0, "conduction_spin_splitting_coefficient_α_eV_Å": 0.07}, "structure": {"cell": {"a": 9.647, "b": 9.227, "c": 7.887, "beta": 124.01}, "sites": [["Fr", "2a", 0, 0, 0], ["Fr", "4b", 0.0005, 0.261, 0.5012], ["Th", "2a", 0.4558, 0, 0.9689], ["F", "2a", 0.1659, 0, 0.7677], ["F", "2a", 0.3706, 0, 0.1886], ["F", "2a", 0.6226, 0, 0.8466], ["F", "4b", 0.1269, 0.3293, 0.2037], ["F", "4b", 0.3749, 0.2079, 0.7749]], "relaxed_in": "r²SCAN", "starting_structure": "a guess, made by putting other elements into another crystal's structure, with its cell estimated from like compounds, by learned potentials and a fit to DFT's volumes"}, "ground_state": {"method": "r²SCAN", "program": "dft", "energy_above_hull_meV_per_atom": 4, "magnetic_order": "none"}, "notes_on_the_results": {"notes": ["Without the coupling, neither edge is a threefold level that lies clear of the other bands, so no split-off energy is given.", "Spins at the valence edge: the next level's spin isn't opposed to the edge's. The edge and the nearest level with an opposed spin lie 158 meV apart. The edge lies 0.184 Å⁻¹ from the zone-boundary point k = (0, 0, 0.5), where time reversal makes them meet, and 39 meV higher than the band there. Near that point they part by 2αk, with a linear coefficient α of 0.33 eV Å roughly along [1 0 2] and next to nothing across it. The spins keep mostly to one axis, along [0 1 0]. Their component along it makes up 98% of their squared length, with each direction of k weighted by its splitting squared. Rashba's pattern makes up 63% of the spins' squared length, with the same weights.", "Spins at the conduction edge: the band's two branches lie within 1 meV of each other. Near Γ they part by 2αk, with a linear coefficient α of 0.07 eV Å across [3 0 2] and next to nothing along it. The spins circle round the point at right angles to k, in Rashba's pattern. Their component along any one axis makes up at most 53% of their squared length, with each direction of k weighted by its splitting squared. Rashba's pattern makes up 98% of the spins' squared length, with the same weights."]}, "run_times": {"this_property": ["r²SCAN+SOC single point with band energies (11 atoms, 32 k-points, with a search for the band edges over many further k-points): 8.2 min on 16 vCPUs (Intel Xeon)."]}}